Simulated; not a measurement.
{"formula": "K2Ag2NpSe4", "space_group": "C2/m", "property": "magnetic ground state among collinear orders", "method": {"name": "r²SCAN+rVV10", "program": "dft", "known_error": "On compounds of Ce, Yb and the actinides in our tests, it told rightly whether a magnet has a net moment or is an antiferromagnet in 29 of 41, and gave moments to 30 of 43 that have no magnetic order."}, "notes": ["The moments are spins alone, and a site's is that within a sphere whose radius is about 0.4 of its atom's shortest bond.", "A label such as Se1 counts that element's sites, in the structure's order.", "The values with spin–orbit coupling rest on a further run, with no atom moved and the spins started along c. All the others leave it out. A small change in an actinide's spin doesn't show that the coupling matters little.", "A partly filled 5f shell has several states in r²SCAN, and a calculation can end in one that is up to 0.1 eV per atom above the lowest, with another gap and another ranking of the magnetic orders.", "The moments on neptunium are the spins alone, without the orbital moment, which opposes the spin and is usually as large or larger. The real moments on neptunium, and their order, may be quite different, or they may vanish.", "The fillings of the 5f orbitals in these states weren't compared, so some of the difference between them may not be a coupling of the spins.", "r²SCAN puts the filled 5f levels of neptunium too high and the empty ones too low, so the real gap may be much wider than r²SCAN's."], "caution": "Some of these results are doubtful; see the notes after them.", "structure": {"cell": {"a": 15.285, "b": 4.207, "c": 7.876, "beta": 110.7}, "sites": [["K", "4i", 0.1345, 0, 0.5718], ["Ag", "4i", 0.3174, 0, 0.016], ["Np", "2a", 0, 0, 0], ["Se", "4i", 0.195, 0, 0.2036], ["Se", "4i", 0.4905, 0, 0.2436]], "relaxed_in": "r²SCAN+rVV10", "starting_structure": "a calculated one from the Alexandria database"}, "values": {"magnetic_order": "antiferromagnetic", "kind_of_order_is_decided_in_this_method": true, "net_moment_μB_per_formula_unit": 0.0, "site_moments_μB": {"Np": [3.11, -3.11], "Se1": [0.05, -0.05]}, "with_spin_orbit": {"sizes_of_spin_moments_μB": {"Np": 2.93}}, "without_it_on_the_same_k_points": {"sizes_of_spin_moments_μB": {"Np": 3.11}}, "list_of_orders": [{"order": "the ground state's order (spins opposed in all of the Np–Np pairs at 4.20 Å and 2/3 at 7.89 Å)", "energy_meV_per_magnetic_atom": -81}, {"order": "spins opposed in all of the Np–Np pairs at 4.20 Å and 1/3 at 7.89 Å", "energy_meV_per_magnetic_atom": -80}, {"order": "parallel spins", "energy_meV_per_magnetic_atom": 0}, {"order": "spins opposed in none of the Np–Np pairs at 4.20 Å and 2/3 at 7.89 Å", "energy_meV_per_magnetic_atom": 0.1}]}, "ground_state": {"method": "r²SCAN+rVV10", "program": "dft", "energy_above_hull_meV_per_atom": 0}, "notes_on_the_results": {"notes": ["By their coarse meshes of k-points, the list's energies can be several meV off.", "Spins are opposed in all of the Np–Np pairs at 4.21 Å. The spins form alternating (1 1 −1) layers, 3.7 Å apart.", "This is the lowest state found from six collinear starts. The list's distances and energies, per Np, are from rougher runs with fewer k-points, on the structure relaxed from parallel spins. With the two compared states relaxed and with the full k-points, this state lies 85 meV per Np below parallel spins. The list leaves out further states, from +0.4 up."]}}